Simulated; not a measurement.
{"formula": "Y4ZnS3", "space_group": "I4/mmm", "property": "plasma frequency and Fermi velocity", "method": {"name": "r²SCAN", "program": "The DFT code and BoltzTraP2 26.3.1", "known_error": "In our tests on 28 metals, its plasma frequencies missed the measured ones by 13% in the median and were mostly too high, most of all in the magnets Fe and FeSn, at 1.7 and 2.6 times the measured."}, "notes": ["BoltzTraP2 interpolated the bands from 301 irreducible k-points. The sums over the Fermi surface are at 300 K, without spin–orbit coupling. The plasma frequency is Drude's, unscreened. All electrons are taken to have one mean free path λ, which isn't calculated. Correlations that make electrons heavier are left out."], "values": {"plasma_frequency_eV": 2.48, "rms_fermi_velocity_1e5_m_per_s": 4.17, "resistivity_times_mean_free_path_1e-16_ohm_m2": 36.6, "lowest_plasma_frequency_eV": 2.33, "highest_plasma_frequency_eV": 2.75, "resistivity_times_mean_free_path_along_best_axis_1e-16_ohm_m2": 28.4, "resistivity_times_mean_free_path_along_worst_axis_1e-16_ohm_m2": 42.7}, "structure": {"cell": {"a": 5.617, "c": 11.207}, "sites": [["Y", "4c", 0, 0.5, 0], ["Y", "4e", 0, 0, 0.2531], ["Zn", "2a", 0, 0, 0], ["S", "2b", 0, 0, 0.5], ["S", "4d", 0, 0.5, 0.25]], "relaxed_in": "r²SCAN", "starting_structure": "a calculated one from the Alexandria database"}, "ground_state": {"method": "r²SCAN", "program": "dft", "energy_above_hull_meV_per_atom": 11, "magnetic_order": "none"}, "notes_on_the_results": {"notes": ["The plasma frequency is 2.33 eV in the ab plane and 2.75 along c, with a root mean square of 2.48. On their own k-mesh, these sums have 0.30 states per eV and atom at the Fermi level.", "The resistivity times λ is 42.7 × 10⁻¹⁶ Ω m² in the ab plane and 28.4 along c, with a harmonic mean of 36.6."]}, "run_times": {"this_property": ["r²SCAN single point with band energies, 2 runs (8 atoms, 245 k-points): 10 s (bands at 50 k-points) and 14 s (bands at 114 k-points) on 4 vCPUs (AMD EPYC).", "r²SCAN single point with band energies, 3 runs (8 atoms, 245 k-points): from 11 s (bands at 301 k-points) to 12 s (bands at 320 k-points) on 16 vCPUs (AMD EPYC), summing to 35 s.", "BoltzTraP2, band interpolation and Boltzmann transport, 3 runs (8 atoms, 4 bands): from 3 s (50 irreducible k-points) to 5 s (301 irreducible k-points) on 4 vCPUs (AMD EPYC), summing to 11 s.", "Together these used 12 vCPU-minutes."]}}